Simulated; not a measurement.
{"formula": "LiH", "space_group": "Fm-3m", "property": "relaxed structure and ground state", "method": {"name": "PBEsol", "program": "dft", "in_general": "The crystal is relaxed with density functional theory in a plane-wave PAW code, using PBEsol, a GGA functional, with spin. DFT starts from a learned potential's guess (PET-MAD or PET-OMat) where that lies near the starting structure, and from the starting structure too where the guess goes far. A few collinear magnetic orders are tried wherever a moment survives, and the relaxation keeps the starting symmetry unless such an order lowers it. All this is at 0 K, for perfectly ordered crystals, without zero-point energy, spin–orbit coupling, a Hubbard U or long-range dispersion forces."}, "structure": {"cell": {"a": 3.979}, "sites": [["Li", "4a", 0, 0, 0], ["H", "4b", 0.5, 0.5, 0.5]], "relaxed_in": "PBEsol", "starting_structure": "a measured one, of the deuterated compound, from the Crystallography Open Database", "before_relaxation": {"space_group": "Fm-3m", "cell": {"a": 4.074}, "sites": [["Li", "4a", 0, 0, 0], ["H", "4b", 0.5, 0.5, 0.5]]}}, "values": {"volume_Å3_per_atom": 7.88, "density_g_per_cm3": 0.84, "formation_energy_eV_per_atom": -0.448, "band_gap_eV": 2.73, "least_direct_gap_eV": 2.73, "magnetic_order": "none"}, "measured": ["Measured at an unlisted temperature: a = 4.074 Å (Wu et al., Acta Crystallographica B, 2007; COD 2102764). That crystal had deuterium in place of hydrogen. The relaxed volume is 6.8% smaller."], "notes_on_the_results": {"notes": ["Relaxed LiH: space group Fm-3m, 2 atoms in the primitive cell, 7.88 Å³ per atom, 0.84 g/cm³", "Neighbours: Li has 6 H at 1.99 Å [LiH₆ octahedron]. H has 6 Li at 1.99 Å. The shortest Li–Li distance is 2.81 Å.", "Formation energy: −0.448 eV per atom, from bcc Li (space group Im-3m) and H₂ molecules.", "Magnetism: no moments survive from a start with parallel spins.", "Band gap (PBEsol): 2.73 eV, direct, at X."]}, "run_times": {"this_calculation": ["PBEsol single point, 2 runs (2 atoms): 1 s (8×8×8 k-mesh, spin-polarised) and 1 s (13×13×13 k-mesh) on 4 vCPUs (Intel Xeon).", "PBEsol relaxation (2 atoms, 8×8×8 k-mesh, 4 steps): 1 s on 4 vCPUs (Intel Xeon).", "PBEsol single point with band energies, 2 runs (2 atoms, 8×8×8 k-mesh): 1 s (bands at 12 k-points) and 2 s (bands at 133 k-points) on 4 vCPUs (Intel Xeon).", "Together these used 24 vCPU-seconds."]}}